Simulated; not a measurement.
{"formula": "Cs5PaS5", "space_group": "C2", "property": "band gap", "method": {"name": "HSE06, without phonons or spin–orbit coupling, but for the values that name the coupling", "program": "dft", "known_error": "In our three tests on gaps that end in an empty f level, HSE06 without spin–orbit coupling lay 0 to 1.1 eV above the measured optical gap."}, "notes": ["HSE06's band edges were sought on its k-mesh, at points where the ground state's bands lie at or near their edges, and where its own levels pointed to a narrower gap. So a place that symmetry doesn't fix is usually taken from those bands, and is only rough.", "The change that spin–orbit coupling makes to the gap is from HSE06 made self-consistent with it.", "Coordinates of k are in the reciprocal axes of the conventional cell.", "The remaining notes are on the crystal's structure and ground state.", "Few compounds of Pa have been made, so a missing competing phase is likelier than usual."], "caution": "The crystal's structure or ground state is in some doubt; see the notes after the results.", "values": {"band_gap_eV": 3.14, "gap_type": "indirect", "valence_top_at": "near k = (0.56, 0.24, −0.49)", "conduction_bottom_at": "Γ", "least_direct_gap_eV": 3.18, "least_direct_gap_at": "zone-boundary point k = (0.5, 0.5, −0.5)", "band_gap_with_spin_orbit_eV": 2.93, "gap_type_with_spin_orbit": "indirect, but nearly direct", "least_direct_gap_with_spin_orbit_eV": 2.94}, "structure": {"cell": {"a": 15.334, "b": 6.575, "c": 8.933, "beta": 110.38}, "sites": [["Cs", "2a", 0, 0, 0], ["Cs", "4c", 0.168, 0.6192, 0.3171], ["Cs", "4c", 0.2014, 0.6504, 0.8081], ["Pa", "2b", 0, 0.183, 0.5], ["S", "2b", 0, 0.5745, 0.5], ["S", "4c", 0.129, 0.1212, 0.3757], ["S", "4c", 0.1292, 0.1536, 0.7861]], "relaxed_in": "r²SCAN+rVV10", "starting_structure": "a guess, made by putting other elements into another crystal's structure, and relaxing or resizing it with learned potentials"}, "ground_state": {"method": "r²SCAN+rVV10", "program": "dft", "energy_above_hull_meV_per_atom": 5, "band_gap_eV": 2.18, "band_gap_with_spin_orbit_eV": 1.97, "magnetic_order": "none"}, "notes_on_the_results": {"notes": ["The remaining notes are on the crystal's structure and ground state.", "The crystal's relaxation moved far from the starting structure."]}, "run_times": {"this_property": ["HSE06 single point with band energies, 2 runs (11 atoms): 96 s (12 k-points, bands at 4 k-points) and 2.4 min (30 k-points, bands at 5 k-points) on 16 vCPUs.", "HSE06+SOC single point with band energies (11 atoms, 12 k-points, bands at 4 k-points): 35 min on 16 vCPUs (AMD EPYC).", "Together these used 10 vCPU-hours."]}}